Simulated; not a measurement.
{"title": "Later ligand exchange, on α-cristobalite SiO₂(101) with 4.9 single silanols per nm²: first Zr(NMe₂)₄ binds at O–H and loses NMe₂ as HNMe₂; and in this step the grafted group loses NMe₂ as HNMe₂ to another O–H", "sort": "later ligand exchange", "process": "Steps of this sort occur in a precursor's half-cycle of atomic layer deposition. These molecules and this surface are one of many combinations that were calculated for comparison, and need not be a working process.", "equation": "O–H* + O–Zr(NMe₂)₃* → (O)₂Zr(NMe₂)₂* + HNMe₂", "notation": "A star marks what is bound to the surface. The atoms before a grafted atom count the surface's hydrogens that its ligands have taken, and it may be bonded to more. NMe₂ is dimethylamido.", "surface": "α-cristobalite SiO₂(101) with 4.9 single silanols per nm², carrying the product of O–H* + Zr(NMe₂)₄ → O–Zr(NMe₂)₃* + HNMe₂. Its Zr atom is bonded to one O and one OH of the face's own", "molecules": ["Zr(NMe₂)₄, tetrakis(dimethylamido)zirconium (TDMAZ)", "HNMe₂, dimethylamine"], "series": [{"series": "on several surfaces: first Zr(NMe₂)₄ binds at X–H and loses NMe₂ as HNMe₂; and in this step the grafted group loses NMe₂ as HNMe₂ to another X–H", "what_changes": "the surface", "here": "α-cristobalite SiO₂(101) with 4.9 single silanols per nm²"}, {"series": "on α-cristobalite SiO₂(101) with 4.9 single silanols per nm²: first M(NMe₂)₄ binds at O–H and loses NMe₂ as HNMe₂; and in this step the grafted group loses NMe₂ as HNMe₂ to another O–H", "what_changes": "the central atom M", "here": "Zr"}, {"series": "on α-cristobalite SiO₂(101) with 4.9 single silanols per nm²: first ZrL₄ binds at O–H and loses L as HL; and in this step the grafted group loses L as HL to another O–H", "what_changes": "the ligand L", "here": "NMe₂"}, {"series": "on α-cristobalite SiO₂(101) with 4.9 single silanols per nm²: first a precursor of Zr binds at O–H and loses NMe₂ as HNMe₂; and in this step the grafted group loses NMe₂ as HNMe₂ to another O–H", "what_changes": "the rest of the precursor", "here": "Zr(NMe₂)₄"}, {"series": "on α-cristobalite SiO₂(101) with 4.9 single silanols per nm²: Zr(NMe₂)₄ loses one NMe₂ after another, the first as it arrives from the gas", "what_changes": "the number of ligands already lost", "here": 1}], "method": {"slab": "The slab was cut from the bulk crystal, with two sheets of tetrahedra. Its lowest layers are held at the bulk's places, and their cut bonds are capped with H. Its top was annealed with the learned potential PET-MAD-S 1.6, and r²SCAN+rVV10 then chose among several forms. The cell has r²SCAN+rVV10's own lattice constants. For this record DFT relaxed all but the 40 held atoms of the slab's 139 (ZrSi₃₂C₆H₃₃N₃O₆₄), in a periodic cell of 12.86 by 12.86 Å at 99° (1.63 nm²) that is 25 Å high. Any DFT that went into making the slab beforehand, as for its lattice constants, was done in our DFT code, another plane-wave PAW code.", "dft": "Plane-wave PAW DFT in VASP 6.6.1, with a cutoff of 500 eV, the Γ point alone, Gaussian smearing of 0.01 eV and a dipole correction. Each gas is one molecule in a box, at the same cutoff. The PAW datasets are VASP's C_GW_new, H_GW, N_GW_new, O_GW_new, Si and Zr_sv_GW, whose projectors are applied in real space on slabs. Structures were converged on r²SCAN+rVV10's own forces, to 0.03 eV/Å unless a doubt says otherwise, by our optimiser, in which a learned potential only chooses the next point. Each energy is then a single point from a fresh start, with its total moment held at a whole number. Where a closed shell on a slab had orbitals that polarise easily, or a narrow gap, a start with opposed moments was tried too, and a triplet if that won, if the gap was narrow or, in r²SCAN+rVV10, if one atom had filled and empty levels close together. A molecule with a small gap was tried at other total moments. Other methods began from r²SCAN+rVV10's moments, and on a slab kept an open shell's total. The lowest state is given, and that search can miss a lower one. The values in HSE06-D3(BJ), rev-vdW-DF2 and RPBE are such single points on r²SCAN+rVV10's structures, and not those methods' own minima or saddles. RPBE has no dispersion term, so can put a state that dispersion binds, as it does a large adsorbed molecule, far too high. Short launches in RPBE start each run, seed its spins, and print the charges of r²SCAN+rVV10's orbitals, which they then hold still. Their energies and forces, of which VASP can warn, aren't used.", "search": "Paths were searched with the potential PET-MAD (PET-MAD-S 1.6, learned from r²SCAN without spin), with D3(BJ) added. From 12 choices of reacting atoms it relaxed 224 poses with the bonds half made, tried to climb from 32 of them to saddles, and drove the bonds from 20 other starts, and found 49 paths, repeats included. The choices were of these sorts: at an OH bonded to one Si and one Zr, with that group's own hydrogen; at an OH bonded to one Si, with that group's own hydrogen; at an OH bonded to one Si and one Zr, with the proton of a neighbour, an OH bonded to one Si. A second learned potential made 186 further searches for saddles. 7 of the lowest paths were then tried in DFT. The record gives one that runs downhill from the gas if there is one, and otherwise the lowest, preferring those without side reactions. Each saddle has a negative curvature in DFT, and was followed down on both sides. A lower path, or another reaction altogether, may exist.", "clusters": "A value “on a cluster” is the slab's in HSE06-D3(BJ), plus the named method's less HSE06-D3(BJ)'s on C2H19N3O3Si2Zr, which is cut from each structure around the reacting atoms, with H on its 11 cut bonds. A gas is its own cluster. Those runs are PySCF's, all-electron and scalar-relativistic (X2C), with density fitting and no counterpoise correction. The functionals are in x2c-TZVPPall with added diffuse functions, and the VV10 and rVV10 terms are evaluated on densities that were converged without them. Whatever the cluster leaves out, such as most of a molecule's binding by dispersion, stays the hybrid's. As a test of the cut, the change from r²SCAN+rVV10 to HSE06-D3(BJ) in the reaction energy differs by 0.01 eV between cluster and slab, or 7% of that value. In six other cases, ωB97M-V's values on a cluster lay a mean 0.07 eV (6%) from its values on the whole slab in our DFT code, mostly binding more, and 0.19 eV (25%) for one adsorption.", "zero_point_terms": "They are harmonic, from the vibrations of 18 atoms at and around the reacting bonds, with all the others held. Each is for r²SCAN+rVV10's own states, and needn't suit a method whose value is between others. DFT's are from central differences of 0.03 Å, which soften the turning of an X–H, so that a free H₂'s or HF's reads up to about 200i cm⁻¹. "}, "known_errors": ["This sort of step missed our check against measurements. Against 4 measured apparent activation energies, of silanes with silica's OH and of water with Al–CH₃, with zero-point terms added, r²SCAN+rVV10 was off by 0.27 eV on average (31% of their mean size), and too low in 2. On the same structures the error was 0.26 eV (30%) in HSE06-D3(BJ), 0.28 eV (33%) in rev-vdW-DF2, 0.48 eV (56%) in RPBE. Of 5 differences over 0.3 eV between those cases, r²SCAN+rVV10 had the right sign in 3, and was off by 0.45 eV (55%) on average. One reference was measured in supercritical CO₂, and one is our slope through two measured rates. No barrier of a metal precursor, or on a nitride, was checked. As a rough test of energies, one molecule's ligand exchanges in r²SCAN+rVV10 released this share of a whole cycle's measured heat, which includes the film's condensation: 72% for Al₂O₃. These checks, and any counts of repeated searches, are from calculations in our DFT code, another code. On our DFT code's structures for 81 cases, VASP's barriers and energies differed from that code's by a mean 0.016 eV in r²SCAN+rVV10 (1.4% of their mean size), by 0.009 eV or less in HSE06-D3(BJ) and RPBE (under 1%), and by 0.031 eV in rev-vdW-DF2 (3%). In the 38 quickest of 64 cases that were repeated whole, r²SCAN+rVV10's values differed by a median 0.013 eV (1%). But three of those searches ended with another path or site, and had values up to fourfold, or 1.5 eV, apart.", "In 97 random steps of this kind, searched with one potential, a second search with twice the tries found a path more than 0.1 eV lower, or one with no barrier, in 16, where barriers averaged 0.9 eV. Three slower ones hadn't ended, and neither search can find a mechanism that wasn't among its routes.", "In our DFT code, a finer k-mesh moved barriers and reaction energies by under 0.01 eV on average (under 1%), and by 0.17 eV at most.", "Energies are electronic ones, extrapolated to no smearing, with no zero-point, thermal or entropy terms and no spin–orbit coupling. They hold for this slab and coverage, and the slab's size wasn't varied for this case."], "doubts": ["Some of these results are doubtful; see the notes after them."], "reacting_bonds": {"site_and_mechanism": "at an OH bonded to one Si, with that group's own hydrogen", "bonds_to_form": ["H109–N132", "Zr112–O105"], "bonds_to_break": ["O105–H109"], "bonds_free_to_break_or_stay": ["Zr112–N132"]}, "outcome": "One saddle was found on the path. The path's largest rise is from the path's end to the products apart.", "values": [{"quantity": "barrier", "definition": "The energy of the saddle less that of the surface before the step.", "eV": {"r²SCAN+rVV10": 0.02, "HSE06-D3(BJ)": 0.04, "rev-vdW-DF2": 0.0, "RPBE": 0.03, "ωB97M-V on a cluster": 0.09}, "agreement": "The slab's 3 methods with dispersion span 0.04 eV.", "zero_point_term_to_add_eV": {"r²SCAN+rVV10": -0.06}}, {"quantity": "reverse barrier", "definition": "The energy of the saddle less that of the path's end.", "eV": {"r²SCAN+rVV10": 1.16, "HSE06-D3(BJ)": 1.13, "rev-vdW-DF2": 1.05, "RPBE": 0.81, "ωB97M-V on a cluster": 1.22}, "agreement": "The slab's 3 methods with dispersion span 0.11 eV, or 9% of r²SCAN+rVV10's value.", "zero_point_term_to_add_eV": {"r²SCAN+rVV10": -0.17}}, {"quantity": "largest rise", "definition": "Each method's own largest rise from one state to a later one, between the reactants and the products, among the states that it calculated. In r²SCAN+rVV10 it's from the path's end to the products apart.", "eV": {"r²SCAN+rVV10": 0.96, "HSE06-D3(BJ)": 0.83, "rev-vdW-DF2": 0.87, "RPBE": 0.03, "ωB97M-V on a cluster": 0.88}, "agreement": "The slab's 3 methods with dispersion span 0.13 eV, or 14% of r²SCAN+rVV10's value.", "zero_point_term_to_add_eV": {"r²SCAN+rVV10": -0.09}}, {"quantity": "reaction energy", "definition": "The energy of the products apart less that of the surface before the step. It's negative where the step releases energy. The surface after was relaxed from this path's end, and may not be in its lowest form.", "eV": {"r²SCAN+rVV10": -0.18, "HSE06-D3(BJ)": -0.26, "rev-vdW-DF2": -0.18, "RPBE": -0.93, "ωB97M-V on a cluster": -0.26}, "agreement": "The slab's 3 methods with dispersion agree on the sign, and span 0.08 eV, or 44% of r²SCAN+rVV10's value. RPBE, without dispersion, has the same sign as r²SCAN+rVV10.", "zero_point_term_to_add_eV": {"r²SCAN+rVV10": 0.02}}, {"quantity": "reaction energy to the lowest product found", "definition": "The same equation's energy, to the lowest product of a separate search over sites and conformers, which a learned potential proposed and DFT relaxed. No path to that product was calculated. This case's series take this value. Its route or site, before it relaxed: at an OH bonded to one Si, with that group's own hydrogen. In it O105 is bonded to Si82 and Zr112; Zr112 is bonded to O105, O98, N114 and N123.", "eV": {"r²SCAN+rVV10": -0.28, "HSE06-D3(BJ)": -0.37, "rev-vdW-DF2": -0.31, "RPBE": -1.09}, "agreement": "The slab's 3 methods with dispersion agree on the sign, and span 0.09 eV, or 32% of r²SCAN+rVV10's value. RPBE, without dispersion, has the same sign as r²SCAN+rVV10."}, {"quantity": "reaction energy before anything leaves", "definition": "The energy of the path's end less that of the surface before the step.", "eV": {"r²SCAN+rVV10": -1.14, "HSE06-D3(BJ)": -1.09, "rev-vdW-DF2": -1.05, "RPBE": -0.78, "ωB97M-V on a cluster": -1.13}, "agreement": "The slab's 3 methods with dispersion agree on the sign, and span 0.09 eV, or 8% of r²SCAN+rVV10's value. RPBE, without dispersion, has the same sign as r²SCAN+rVV10.", "zero_point_term_to_add_eV": {"r²SCAN+rVV10": 0.11}}, {"quantity": "desorption energy of what leaves", "definition": "The energy of the products apart less that of the path's end. It includes the surface's relaxation afterwards, and no barrier to it was searched for.", "eV": {"r²SCAN+rVV10": 0.96, "HSE06-D3(BJ)": 0.83, "rev-vdW-DF2": 0.87, "RPBE": -0.15, "ωB97M-V on a cluster": 0.88}, "agreement": "The slab's 3 methods with dispersion agree on the sign, and span 0.13 eV, or 14% of r²SCAN+rVV10's value. RPBE, without dispersion, has the opposite sign to r²SCAN+rVV10.", "zero_point_term_to_add_eV": {"r²SCAN+rVV10": -0.09}}], "rate_constants": {"about": "log₁₀ of rates in s⁻¹ over one saddle at one site, by harmonic transition-state theory. Each takes its method's energies, and r²SCAN+rVV10's quantum vibrations of the atoms that the zero-point terms cover, with those under 50 cm⁻¹ raised to that. The spread is that of the methods with dispersion. It isn't the whole error, since tunnelling, other paths, anharmonic motion and the other atoms' entropy are left out. None is given where a barrier is too low for the theory, or from a molecule that the method binds by under 3kT. They haven't been checked against measurements, and aren't rates of growth or etching.", "tables": [{"of": "Backwards from the path's end over the saddle. The molecule can desorb instead, so this doesn't rank gases by how readily they react.", "rates": [{"celsius": 100, "log10_per_second": {"r²SCAN+rVV10": -0.3, "HSE06-D3(BJ)": 0.1, "rev-vdW-DF2": 1.3, "RPBE": null, "ωB97M-V on a cluster": -1.1}, "spread_in_decades": 2.4}, {"celsius": 200, "log10_per_second": {"r²SCAN+rVV10": 2.6, "HSE06-D3(BJ)": 3.0, "rev-vdW-DF2": 3.9, "RPBE": null, "ωB97M-V on a cluster": 2.1}, "spread_in_decades": 1.8}, {"celsius": 300, "log10_per_second": {"r²SCAN+rVV10": 4.6, "HSE06-D3(BJ)": 4.9, "rev-vdW-DF2": 5.6, "RPBE": null, "ωB97M-V on a cluster": 4.1}, "spread_in_decades": 1.5}, {"celsius": 400, "log10_per_second": {"r²SCAN+rVV10": 6.0, "HSE06-D3(BJ)": 6.2, "rev-vdW-DF2": 6.8, "RPBE": null, "ωB97M-V on a cluster": 5.5}, "spread_in_decades": 1.3}]}]}, "notes": ["HSE06-D3(BJ)'s exact exchange is on VASP's coarser grid (PRECFOCK = Fast). "], "states": {"about": "All of these are r²SCAN+rVV10's, unless a key names another method. An atom's number is its place in the cell, and a bonded neighbour is any atom within about 1.3 times the sum of the covalent radii, which at a saddle can be a mere contact. Energies count from the surface before the step, with any arriving gas far away. An imaginary wavenumber is from DFT's curvature along a direction that the optimiser's model gave, so its size is roughly a lower limit. Stiff vibrations are the harmonic ones above 1300 cm⁻¹, of the atoms around the reacting bonds alone. A slab's gap and edges are those of the whole thin slab at its k-points, surface states and underside included, so they aren't the material's own. Where a molecule has no bound empty level, its LUMO is a state of its box. The dipole is the whole cell's, and is positive where its positive end is on top. Bader's charges are from VASP's smooth valence density, in basins that critic2 found, and in tests lay up to 0.23 e from those of our DFT code (about 6% of Si's, and 10% of H's). ", "in_order": [{"state": "the surface before the step", "is": "a minimum", "energy_eV": 0.0, "lengths_Å": {"H109–N132": 1.64, "Zr112–O105": 3.66, "O105–H109": 1.03, "Zr112–N132": 2.15}, "bonded_neighbours_Å": {"O105": "H109 1.03, Si82 1.61", "H109": "O105 1.03", "Zr112": "O98 2.01, O104 2.57, N123 2.04, N114 2.05, N132 2.15", "N132": "C133 1.46, C131 1.47, Zr112 2.15"}, "bader_charges_e": {"O105": -1.51, "H109": 0.64, "Zr112": 2.45, "N132": -1.3}, "gap_eV": {"r²SCAN+rVV10": 3.79, "HSE06-D3(BJ)": 4.57}, "band_edges_from_the_vacuum_eV": {"r²SCAN+rVV10": {"highest_filled": -4.99, "lowest_empty": -1.2}, "HSE06-D3(BJ)": {"highest_filled": -5.61, "lowest_empty": -1.03}}, "dipole_e_Å": 0.33}, {"state": "the path's start", "is": "a minimum", "energy_eV": 0.01, "lengths_Å": {"H109–N132": 1.61, "Zr112–O105": 3.62, "O105–H109": 1.04, "Zr112–N132": 2.15}}, {"state": "the saddle", "is": "a saddle", "energy_eV": 0.02, "lengths_Å": {"H109–N132": 1.38, "Zr112–O105": 3.56, "O105–H109": 1.14, "Zr112–N132": 2.2}, "angles_deg": {"O105–H109–N132": 179, "Zr112–N132–H109": 97, "H109–O105–Zr112": 38, "N132–Zr112–O105": 45}, "imaginary_wavenumber_per_cm": 374, "bonded_neighbours_Å": {"O105": "H109 1.14, Si82 1.59", "H109": "O105 1.14", "Zr112": "O98 1.99, O104 2.54, N123 2.04, N114 2.04, N132 2.20", "N132": "C133 1.47, C131 1.47, Zr112 2.20"}, "bader_charges_e": {"O105": -1.51, "H109": 0.59, "Zr112": 2.45, "N132": -1.27}, "gap_eV": {"r²SCAN+rVV10": 3.81, "HSE06-D3(BJ)": 4.65}, "dipole_e_Å": 0.47}, {"state": "the path's end", "is": "a minimum", "energy_eV": -1.14, "lengths_Å": {"H109–N132": 1.02, "Zr112–O105": 2.09, "O105–H109": 2.11, "Zr112–N132": 2.45}, "bonded_neighbours_Å": {"O105": "Si82 1.60, Zr112 2.09", "H109": "N132 1.02", "Zr112": "O98 2.00, O105 2.09, N123 2.02, N114 2.13, N132 2.45", "N132": "H109 1.02, C131 1.47, C133 1.48, Zr112 2.45"}, "bader_charges_e": {"O105": -1.52, "H109": 0.45, "Zr112": 2.51, "N132": -1.2}, "gap_eV": {"r²SCAN+rVV10": 4.03, "HSE06-D3(BJ)": 4.98}, "dipole_e_Å": 0.77, "other_bonds_since_the_reactants": "O104–Zr112 parted"}, {"state": "the surface after the step", "is": "a minimum", "lengths_Å": {"Zr112–O105": 2.0}, "stiff_vibrations_per_cm": [3206], "bonded_neighbours_Å": {"O105": "Si82 1.61, Zr112 2.00", "Zr112": "O98 1.97, O105 2.00, N123 2.02, N114 2.07"}, "bader_charges_e": {"O105": -1.49, "Zr112": 2.49}, "gap_eV": {"r²SCAN+rVV10": 3.8, "HSE06-D3(BJ)": 4.8}, "band_edges_from_the_vacuum_eV": {"r²SCAN+rVV10": {"highest_filled": -5.48, "lowest_empty": -1.69}, "HSE06-D3(BJ)": {"highest_filled": -6.12, "lowest_empty": -1.33}}, "dipole_e_Å": 0.52, "other_bonds_since_the_reactants": "O104–Zr112 parted"}, {"state": "the leaving gas", "is": "a molecule of C₂H₇N", "lengths_Å": {"H109–N132": 1.01}, "bonded_neighbours_Å": {"H109": "N132 1.01", "N132": "H109 1.01, C133 1.45, C131 1.45"}, "bader_charges_e": {"H109": 0.39, "N132": -1.14}, "homo_lumo_gap_eV": {"r²SCAN+rVV10": 5.13, "HSE06-D3(BJ)": 5.61}}]}, "structures": {"about": "Positions in Å of the reacting groups and the atoms that hold them, with the vacuum along +z. The slab is periodic in its plane, so two bonded atoms may be printed a cell apart. The minima and saddles are r²SCAN+rVV10's.", "the path's start": "Si82 3.32 2.78 12.80; O98 3.59 -1.40 13.79; O104 6.68 -1.01 14.20; O105 3.00 2.13 14.23; H109 3.74 1.73 14.84; Zr112 4.48 -0.92 15.51; N114 5.58 -2.27 16.58; N123 2.79 -1.04 16.64; C131 4.40 1.77 17.11; N132 4.87 1.18 15.85; C133 6.05 1.92 15.40; H134 3.51 1.26 17.47; H135 5.17 1.71 17.89; H136 4.16 2.83 16.97; H137 6.34 1.64 14.39; H138 5.84 3.00 15.38; H139 6.91 1.77 16.07", "the saddle": "Si82 3.32 2.77 12.82; O98 3.58 -1.42 13.78; O104 6.68 -0.99 14.21; O105 3.02 2.09 14.22; H109 3.84 1.70 14.92; Zr112 4.48 -0.91 15.48; N114 5.55 -2.29 16.53; N123 2.80 -1.00 16.63; C131 4.41 1.78 17.10; N132 4.82 1.25 15.79; C133 6.04 1.94 15.36; H134 3.46 1.34 17.40; H135 5.16 1.56 17.88; H136 4.30 2.87 17.05; H137 6.26 1.74 14.31; H138 5.91 3.03 15.45; H139 6.91 1.65 15.96", "the path's end": "Si82 3.33 2.64 12.74; O98 3.37 -1.23 13.77; O104 6.99 -1.38 14.09; O105 3.13 1.81 14.10; H109 4.54 2.73 15.37; Zr112 3.83 0.15 15.14; N114 5.35 -0.93 16.18; N123 2.40 -0.03 16.55; C131 5.16 2.41 17.27; N132 5.18 2.09 15.83; C133 6.50 2.32 15.21; H134 4.14 2.33 17.65; H135 5.80 1.72 17.81; H136 5.53 3.43 17.44; H137 6.41 2.21 14.13; H138 6.87 3.32 15.43; H139 7.22 1.59 15.57"}, "notes_on_the_results": {"doubts": ["The prepared surface is metastable. In r²SCAN+rVV10 the step before also gave a product 0.74 eV lower, in which a further proton or ligand had moved."]}, "run_times": ["search for the lowest product with the learned potential PET-MAD and D3(BJ), 2 runs (139 to 149 atoms): 931 to 1,055 s each on 16 vCPUs (AMD EPYC).", "first guesses at the step's saddles with the learned potential PET-MAD and D3(BJ), 2 runs (139 to 149 atoms): 908 to 1,239 s each on 16 vCPUs (AMD EPYC).", "relaxations with a learned potential, and not DFT, 2 runs (129 to 139 atoms): 14 to 80 s each on one shared H100.", "checks of the proposed structures with the learned potential PET-MAD and D3(BJ), 3 runs (139 to 149 atoms): 82 to 185 s each on 8 vCPUs (AMD EPYC, Intel Xeon).", "search for the step's paths with the learned potential PET-MAD and D3(BJ) (139 atoms): 3,384 s on 16 vCPUs (AMD EPYC).", "searches for saddles and their ends with a learned potential, and not DFT, 3 runs (139 atoms): 32 to 218 s each on one shared H100.", "single points of a molecule or a capped cluster in HSE06-D3(BJ), ωB97M-V, r²SCAN+rVV10, in a triple-zeta basis, in PySCF, 3 runs (30 atoms): 296 to 420 s each on 16 vCPUs (Intel Xeon).", "single points of a molecule or a capped cluster in HSE06-D3(BJ), ωB97M-V, r²SCAN+rVV10, in a triple-zeta basis, in PySCF, 2 runs (10 to 20 atoms): 36 to 174 s each on 8 vCPUs (AMD EPYC)."]}